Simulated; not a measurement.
{"series": "A metal's adatom takes a ligand from the terrace and desorbs (the metal and its face: W on W(110); the atoms of that element that it already has: 0; its other ligands, which are O atoms: 2; the atoms of that element on the cell's terrace: 1)", "what_changes": "the element that it takes", "about": "These values are gathered from the members' own records, and the series may have further members that aren't given here. A pair of members is compared in the methods that have both. The methods disagree on it if two put it in opposite orders, each by more than any stated margin, and it's otherwise too close to tell if one is within that margin. Signs are counted likewise. A percentage is null where the mean size is within the margin. Agreement between methods doesn't show that they're right.", "quantities": [{"quantity": "the barrier to the ligand's uptake, from the lowest earlier minimum, in eV", "methods_and_checks": ["Plane-wave PAW DFT on slabs in the DFT code, with no zero-point terms. A learned potential proposed the structures, r²SCAN+rVV10 converged them, and any other method is a single point on those. This sort of step hasn't been checked against measurements. In a related check of 14 measured bonds of H, O, Cl and I atoms to metals, r²SCAN+rVV10 overbound by a mean 12% (28% in the four with a halogen), where RPBE erred by 5%. RPBE has no dispersion term, so can put a state that dispersion binds, as it does a large adsorbed molecule, far too high. The methods' agreement is therefore also counted without it. Each member's path starts from just one arrangement. So a difference of several tenths of an eV, or as much as a barrier itself, may only reflect the side from which the ligand comes, or a missed path."], "members": [{"member": "F", "note": "Its own record lists a doubt. One of its adsorbed product's ligands still sits in a hollow of the terrace. The barrier counts from before a move of 1.7 Å to the path's start, whose own saddle wasn't located. ", "r²SCAN+rVV10": 0.91, "rev-vdW-DF2": 0.85, "RPBE": 0.96}, {"member": "Cl", "note": "Its own record lists a doubt. One of its adsorbed product's ligands still sits in a hollow of the terrace. The barrier counts from before a move of 3.2 Å to the path's start, whose own saddle wasn't located. Its path ends 0.18 eV above the lowest adsorbed product found. ", "r²SCAN+rVV10": 0.96, "rev-vdW-DF2": 0.94, "RPBE": 1.06}], "agreement": {"margin": 0.03, "all methods but RPBE": {"on_each_member's_sign": {"agree": 2, "disagree": 0}, "on_each_pair's_order": {"agree": 1, "disagree": 0}}, "all methods": {"on_each_member's_sign": {"agree": 2, "disagree": 0}, "on_each_pair's_order": {"agree": 1, "disagree": 0}}, "rev-vdW-DF2 against r²SCAN+rVV10": {"on_each_member's_sign": {"agree": 2, "disagree": 0}, "on_each_pair's_order": {"agree": 1, "disagree": 0}, "mean_difference": -0.04, "mean_absolute_difference_as_percent_of_the_mean_size": 4.3, "mean_absolute_difference_in_changes_between_members_as_percent_of_their_mean_size": 80.0}, "RPBE against r²SCAN+rVV10": {"on_each_member's_sign": {"agree": 2, "disagree": 0}, "on_each_pair's_order": {"agree": 1, "disagree": 0}, "mean_difference": 0.075, "mean_absolute_difference_as_percent_of_the_mean_size": 8.0, "mean_absolute_difference_in_changes_between_members_as_percent_of_their_mean_size": 100.0}}}, {"quantity": "the reaction energy of the ligand's uptake, to the lowest adsorbed product found, in eV", "methods_and_checks": ["Plane-wave PAW DFT on slabs in the DFT code, with no zero-point terms. A learned potential proposed the structures, r²SCAN+rVV10 converged them, and any other method is a single point on those. This sort of step hasn't been checked against measurements. In a related check of 14 measured bonds of H, O, Cl and I atoms to metals, r²SCAN+rVV10 overbound by a mean 12% (28% in the four with a halogen), where RPBE erred by 5%. RPBE has no dispersion term, so can put a state that dispersion binds, as it does a large adsorbed molecule, far too high. The methods' agreement is therefore also counted without it."], "members": [{"member": "F", "note": "Its own record lists a doubt. One of its adsorbed product's ligands still sits in a hollow of the terrace.", "r²SCAN+rVV10": -0.16, "rev-vdW-DF2": -0.15, "RPBE": -0.2}, {"member": "Cl", "note": "Its own record lists a doubt. One of its adsorbed product's ligands still sits in a hollow of the terrace.", "r²SCAN+rVV10": 0.51, "rev-vdW-DF2": 0.54, "RPBE": 0.39}], "agreement": {"margin": 0.03, "all methods but RPBE": {"on_each_member's_sign": {"agree": 2, "disagree": 0}, "on_each_pair's_order": {"agree": 1, "disagree": 0}}, "all methods": {"on_each_member's_sign": {"agree": 2, "disagree": 0}, "on_each_pair's_order": {"agree": 1, "disagree": 0}}, "rev-vdW-DF2 against r²SCAN+rVV10": {"on_each_member's_sign": {"agree": 2, "disagree": 0}, "on_each_pair's_order": {"agree": 1, "disagree": 0}, "mean_difference": 0.02, "mean_absolute_difference_as_percent_of_the_mean_size": 6.0, "mean_absolute_difference_in_changes_between_members_as_percent_of_their_mean_size": 3.0}, "RPBE against r²SCAN+rVV10": {"on_each_member's_sign": {"agree": 2, "disagree": 0}, "on_each_pair's_order": {"agree": 1, "disagree": 0}, "mean_difference": -0.08, "mean_absolute_difference_as_percent_of_the_mean_size": 23.9, "mean_absolute_difference_in_changes_between_members_as_percent_of_their_mean_size": 11.9}}}, {"quantity": "the desorption energy of the lowest adsorbed product found, in eV", "methods_and_checks": ["Plane-wave PAW DFT on slabs in the DFT code, with no zero-point terms. A learned potential proposed the structures, r²SCAN+rVV10 converged them, and any other method is a single point on those. This sort of step hasn't been checked against measurements. In a related check of 14 measured bonds of H, O, Cl and I atoms to metals, r²SCAN+rVV10 overbound by a mean 12% (28% in the four with a halogen), where RPBE erred by 5%. RPBE has no dispersion term, so can put a state that dispersion binds, as it does a large adsorbed molecule, far too high. The methods' agreement is therefore also counted without it."], "members": [{"member": "F", "note": "Its own record lists a doubt. One of its adsorbed product's ligands still sits in a hollow of the terrace.", "r²SCAN+rVV10": 5.64, "rev-vdW-DF2": 5.18, "RPBE": 3.85}, {"member": "Cl", "note": "Its own record lists a doubt. One of its adsorbed product's ligands still sits in a hollow of the terrace.", "r²SCAN+rVV10": 5.75, "rev-vdW-DF2": 5.29, "RPBE": 3.88}], "agreement": {"margin": 0.03, "all methods but RPBE": {"on_each_member's_sign": {"agree": 2, "disagree": 0}, "on_each_pair's_order": {"agree": 1, "disagree": 0}}, "all methods": {"on_each_member's_sign": {"agree": 2, "disagree": 0}, "on_each_pair's_order": {"agree": 0, "disagree": 0, "too_close_to_tell": 1}}, "rev-vdW-DF2 against r²SCAN+rVV10": {"on_each_member's_sign": {"agree": 2, "disagree": 0}, "on_each_pair's_order": {"agree": 1, "disagree": 0}, "mean_difference": -0.46, "mean_absolute_difference_as_percent_of_the_mean_size": 8.1, "mean_absolute_difference_in_changes_between_members_as_percent_of_their_mean_size": 0.0}, "RPBE against r²SCAN+rVV10": {"on_each_member's_sign": {"agree": 2, "disagree": 0}, "on_each_pair's_order": {"agree": 0, "disagree": 0, "too_close_to_tell": 1}, "mean_difference": -1.83, "mean_absolute_difference_as_percent_of_the_mean_size": 32.1, "mean_absolute_difference_in_changes_between_members_as_percent_of_their_mean_size": 72.7}}}, {"quantity": "the reaction energy, to the product in the gas, in eV", "methods_and_checks": ["Plane-wave PAW DFT on slabs in the DFT code, with no zero-point terms. A learned potential proposed the structures, r²SCAN+rVV10 converged them, and any other method is a single point on those. This sort of step hasn't been checked against measurements. In a related check of 14 measured bonds of H, O, Cl and I atoms to metals, r²SCAN+rVV10 overbound by a mean 12% (28% in the four with a halogen), where RPBE erred by 5%. RPBE has no dispersion term, so can put a state that dispersion binds, as it does a large adsorbed molecule, far too high. The methods' agreement is therefore also counted without it."], "members": [{"member": "F", "note": "Its own record lists a doubt. One of its adsorbed product's ligands still sits in a hollow of the terrace.", "r²SCAN+rVV10": 5.48, "rev-vdW-DF2": 5.03, "RPBE": 3.64}, {"member": "Cl", "note": "Its own record lists a doubt. One of its adsorbed product's ligands still sits in a hollow of the terrace.", "r²SCAN+rVV10": 6.26, "rev-vdW-DF2": 5.83, "RPBE": 4.28}], "agreement": {"margin": 0.03, "all methods but RPBE": {"on_each_member's_sign": {"agree": 2, "disagree": 0}, "on_each_pair's_order": {"agree": 1, "disagree": 0}}, "all methods": {"on_each_member's_sign": {"agree": 2, "disagree": 0}, "on_each_pair's_order": {"agree": 1, "disagree": 0}}, "rev-vdW-DF2 against r²SCAN+rVV10": {"on_each_member's_sign": {"agree": 2, "disagree": 0}, "on_each_pair's_order": {"agree": 1, "disagree": 0}, "mean_difference": -0.44, "mean_absolute_difference_as_percent_of_the_mean_size": 7.5, "mean_absolute_difference_in_changes_between_members_as_percent_of_their_mean_size": 2.6}, "RPBE against r²SCAN+rVV10": {"on_each_member's_sign": {"agree": 2, "disagree": 0}, "on_each_pair's_order": {"agree": 1, "disagree": 0}, "mean_difference": -1.91, "mean_absolute_difference_as_percent_of_the_mean_size": 32.5, "mean_absolute_difference_in_changes_between_members_as_percent_of_their_mean_size": 17.9}}}]}